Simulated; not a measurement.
{"formula": "K5V3Cl12", "space_group": "P-62m", "property": "orbital make-up of the electronic states", "method": {"name": "r²SCAN+U+rVV10 (U = 1 eV on V), with Löwdin's projections of the states", "program": "our DFT code", "known_error": "In our tests on eleven compounds of Cr to Ni, VASP's U, which acts on other orbitals than our DFT code's, gave the d states 1 to 9 points more of the valence edge, in one made the lowest empty state another band's, and moved the d states' centre up by up to 0.4 eV and the anion's p down by up to 0.6 in the five where those were compared, while another choice of orbitals often changes a share by 10 to 60% of itself."}, "notes": ["Our DFT code projects the states on free atoms' orbitals, made orthogonal by Löwdin's method, and our own script averages over energy, so counts and shares are approximate.", "A shell's centre is the mean energy of the middle 80% of its filled states, over all its element's atoms, and its marks are the means around their 10% and 90% points. Its count includes its share of the bonds, so a formally empty shell has one too.", "Energies are from the Fermi level, and states are counted down to −17 eV. A shell may have gaps between its marks, so its centre is a mean and needn't be a level. Weight in a distant band can pull a mark far out, and the centre too.", "The U lowers the filled states of the shell that it acts on and raises the empty ones, so these figures depend on its size.", "Densities of states are of both spins, and are converged to about 5%, except beside narrow peaks and in dips. Those at the Fermi level are averaged over about 0.1 eV, so beside a steep edge they take in its tail.", "The empty d shell of K isn't projected on, though those of Ca, Sr and Ba are. So the other atoms' figures take in part of that weight, and can read up to about a fifth higher than they would beside one of those three.", "The rest of the states lies in shells that aren't named, such as most elements' outer s, or in no orbital, as between the atoms. Most metals' empty p shells aren't projected on, so their neighbours' counts and shares take in part of that weight.", "The remaining notes are on the crystal's structure and ground state.", "r²SCAN+U+rVV10 can choose the wrong magnetic order, or give one to a crystal that really has none."], "caution": "The crystal's structure or ground state is in some doubt; see the notes after the results.", "values": {"filled_shells": {"K 3p": {"electrons_per_atom": 6.0, "centre_eV": -13.11, "lower_mark_eV": -13.3, "upper_mark_eV": -12.9}, "V 3d": {"electrons_per_atom": 3.5, "centre_eV": -1.58, "lower_mark_eV": -4.4, "upper_mark_eV": -0.2}, "Cl 3p": {"electrons_per_atom": 5.6, "centre_eV": -3.4, "lower_mark_eV": -4.6, "upper_mark_eV": -2.4}}, "states_at_the_fermi_level_per_eV_per_atom": 0.36, "mean_states_per_eV_per_atom_in_ranges_from_the_fermi_level": {"−1.5 to 0 eV": 0.27, "−0.3 to 0 eV": 0.33, "0 to 0.3 eV": 0.17, "0 to 1.5 eV": 0.033}, "shares_at_the_fermi_level_percent": {"V 3d": 86, "Cl 3p": 13, "the rest": 2}, "states_at_the_fermi_level_per_eV_per_atom_of_its_element": {"V 3d": 2.07, "Cl 3p": 0.078}}, "structure": {"cell": {"a": 12.415, "c": 3.805}, "sites": [["K", "2c", "1/3", "2/3", 0], ["K", "3f", 0.2834, 0, 0], ["V", "3g", 0.6689, 0, 0.5], ["Cl", "3f", 0.5384, 0, 0], ["Cl", "3f", 0.803, 0, 0], ["Cl", "6k", 0.2145, 0.4411, 0.5]], "relaxed_in": "r²SCAN+U+rVV10 (U = 1 eV on V)", "starting_structure": "a calculated one from the Alexandria database"}, "ground_state": {"method": "r²SCAN+U+rVV10", "program": "our DFT code", "energy_above_hull_meV_per_atom": 15, "magnetic_order": "ferromagnetic", "kind_of_order_is_decided_in_this_method": false}, "notes_on_the_results": {"notes": ["Within 1.5 eV of the Fermi level the density of states, per eV and atom and averaged over about 0.1 eV, is highest (0.70) at −0.60 eV. It stays above half of that from −0.88 to −0.48 eV. Within 1.5 eV of the Fermi level it is lowest (0.000) at +1.35 eV.", "The remaining notes are on the crystal's structure and ground state.", "The magnetic order is undecided, since the lowest states are too close to rank with confidence.", "The electrons with a U may settle in several states, and this is the lowest that a search found in this cell.", "The crystal comes out as a metal with its U, which suits insulators: a U favours moments, and an order of charges or orbitals that would open a gap can be missed."]}, "run_times": {"this_property": ["Our DFT code, r²SCAN+U+rVV10 single point with density of states (20 atoms, 144 k-points, 612-point k-mesh for the density of states, spin-polarised): 4.9 min on 16 vCPUs (Intel Xeon)."]}}